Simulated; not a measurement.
{"formula": "SrSn6Bi2", "space_group": "C2/m", "property": "plasma frequency and Fermi velocity", "method": {"name": "r²SCAN+rVV10", "program": "The DFT code and BoltzTraP2 26.3.1", "known_error": "In our tests on 28 metals, its plasma frequencies missed the measured ones by 13% in the median and were mostly too high, most of all in the magnets Fe and FeSn, at 1.7 and 2.6 times the measured."}, "notes": ["BoltzTraP2 interpolated the bands from 1535 irreducible k-points. The sums over the Fermi surface are at 300 K, without spin–orbit coupling. The plasma frequency is Drude's, unscreened. All electrons are taken to have one mean free path λ, which isn't calculated. Correlations that make electrons heavier are left out."], "structure": {"cell": {"a": 8, "b": 10.664, "c": 6.639, "beta": 104.97}, "sites": [["Sr", "2a", 0, 0, 0], ["Sn", "4h", 0, 0.138, 0.5], ["Sn", "8j", 0.1681, 0.281, 0.2059], ["Bi", "4i", 0.447, 0, 0.2646]], "relaxed_in": "r²SCAN+rVV10", "starting_structure": "a calculated one from the Alexandria database"}, "values": {"plasma_frequency_eV": 3.76, "rms_fermi_velocity_1e5_m_per_s": 7.13, "resistivity_times_mean_free_path_1e-16_ohm_m2": 27.4, "lowest_plasma_frequency_eV": 2.31, "highest_plasma_frequency_eV": 4.62, "resistivity_times_mean_free_path_along_best_axis_1e-16_ohm_m2": 19.4, "resistivity_times_mean_free_path_along_worst_axis_1e-16_ohm_m2": 62.2}, "ground_state": {"method": "r²SCAN+rVV10", "program": "dft", "energy_above_hull_meV_per_atom": 74, "magnetic_order": "none"}, "notes_on_the_results": {"notes": ["The plasma frequency is 4.62 eV at 4° from [101], 3.96 at 15° from [10−1] and 2.31 along b, with a root mean square of 3.76. On their own k-mesh, these sums have 0.32 states per eV and atom at the Fermi level.", "The resistivity times λ is 19.4 × 10⁻¹⁶ Ω m² at 9° from [101], 23.9 at 20° from [10−1] and 62.2 along b, with a harmonic mean of 27.4."]}, "run_times": {"this_property": ["r²SCAN+rVV10 single point with band energies, 7 runs (9 atoms, 160 k-points): from 12 s (bands at 88 k-points) to 46 s (bands at 1,535 k-points) on 16 vCPUs (AMD EPYC), summing to 2.5 min.", "BoltzTraP2, band interpolation and Boltzmann transport, 4 runs (9 atoms, 4 bands): from 5 s (222 irreducible k-points) to 17 s (1,535 irreducible k-points) on 4 vCPUs (AMD EPYC), summing to 34 s.", "Together these used 42 vCPU-minutes."]}}